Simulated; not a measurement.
{"formula": "AgGaP2S6", "space_group": "C2", "property": "band gap", "method": {"name": "HSE06, without phonons or spin–orbit coupling, but for the values that name the coupling", "program": "dft", "known_error": "In our tests on 80 compounds of Cu or Ag, HSE06 missed the measured gap by 0.35 eV on average, and was usually too narrow."}, "notes": ["Coordinates of k are in the reciprocal axes of the conventional cell."], "values": {"band_gap_eV": 2.0, "gap_type": "indirect", "valence_top_at": "zone-boundary point k = (0, 1, 0)", "conduction_bottom_at": "Γ", "least_direct_gap_eV": 2.36, "least_direct_gap_at": "Γ", "band_gap_with_spin_orbit_eV": 1.99}, "structure": {"cell": {"a": 6.043, "b": 10.476, "c": 6.781, "beta": 106.72}, "sites": [["Ag", "2a", 0, 0, 0], ["Ga", "2a", 0, 0.6658, 0], ["P", "4c", 0.0554, 0.3333, 0.1706], ["S", "4c", 0.2174, 0.5035, 0.2537], ["S", "4c", 0.2316, 0.6796, 0.7493], ["S", "4c", 0.2431, 0.3163, 0.7492]], "relaxed_in": "r²SCAN+rVV10", "starting_structure": "a calculated one, made by putting other elements into a structure from the Materials Project or the Crystallography Open Database and relaxing it with the learned potential PET-OMat"}, "ground_state": {"method": "r²SCAN+rVV10", "program": "dft", "energy_above_hull_meV_per_atom": 18, "band_gap_eV": 1.3, "magnetic_order": "none"}, "notes_on_the_results": {"notes": ["The gap with spin–orbit coupling is HSE06's, less the 0.01 eV that the coupling takes from the gap in r²SCAN on this structure.", "The remaining notes are on the crystal's structure and ground state.", "The crystal lies 18 meV per atom above another structure of this formula, one built by analogy with a form of AgGaP₂Se₆, in space group Pbca."]}, "run_times": {"this_property": ["HSE06 single point with band energies (10 atoms, 80 k-points, bands at 5 k-points): 16 s on 16 vCPUs (AMD EPYC).", "r²SCAN single point, 2 runs (10 atoms): 10 s (48 k-points) and 17 s (180 k-points) on 4 vCPUs (AMD EPYC).", "r²SCAN single point with band energies (10 atoms, 48 k-points, bands at 118 k-points): 10 s on 16 vCPUs (AMD EPYC).", "r²SCAN single point with band energies (10 atoms, 48 k-points, bands at 20 k-points): 11 s on 4 vCPUs (AMD EPYC).", "r²SCAN+SOC single point with band energies (10 atoms, 48 k-points, with a search for the band edges over many further k-points): 25 s on 16 vCPUs (AMD EPYC).", "Together these used 16 vCPU-minutes.", "Of these, the runs added for a study of the band edges with spin–orbit coupling (methods run: r²SCAN, r²SCAN+SOC) used 12 vCPU-minutes.", "A calculation may also rest on runs that weren't added for it."]}}